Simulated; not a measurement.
{"material": "amorphous Ta₇₄Si₁₈Ge₈ oxide", "family": "optical oxide films and glasses", "design": {"base": "Ta", "second": "Ge", "second_percent": 8, "third": "Si", "third_percent": 18, "fourth": null, "fourth_percent": 0}, "nominal_atomic_percent": {"Ge": 2.37, "O": 70.33, "Si": 5.34, "Ta": 21.96}, "method": "One cell of this glass, which learned potentials quenched from the melt and DFT then relaxed. One cell's values scatter about the glass's. Springs kept the hot anions from pairing. So fast a quench leaves more disorder than a real glass has, and the composition may really crystallise or unmix. VASP then calculated the cells in r²SCAN+rVV10 at one k-point, without spin. A learned potential proposes how the ions follow a strain or a field, and directions in which it slides are pinned. That can leave one cell's modulus a fifth too high. The moduli are Voigt's averages, an upper bound. Neighbours are counted within 1.32 times the cation's usual distance to its three nearest anions, and their means are over the cations. The mean bond length averages each kind of bond's median. The formation energy is from the elements' crystals and molecules, with no correction. The electrons' responses are plain r²SCAN's. The spectrum is of independent electrons on a finer mesh, with the empty bands raised by HSE06's shift. Tauc's line is fitted where α is 30,000 to 200,000 per cm, and no gap is given where it ends well below the cells' lowest transitions. The index is at 633 nm, from ε∞ in a finite field, with that spectrum's dispersion.", "check_against_measurements": {"summary": "Against measurements on dense films and bulk glasses of oxides and oxynitrides, this method's mean error, and its root-mean-square error in a change, were: density 1% low and 5% (45 cases); Young's modulus 18% low and 21% (29 cases); index 1% high and 3% (34 cases); dielectric constant κ 3% low and 37% (76 cases); Tauc gap 13% low and 23% (31 cases, and 1 with no value). Over amorphous materials of all sorts, they were 1% high and 2% for 50 bond lengths, and 1% high and 13% for 53 coordination numbers. No formation energy or thermal conductivity was compared.", "properties": {"density": {"bar": "met", "least_change_taken_as_resolved": "12%"}, "Young's modulus": {"bar": "missed, with an error in a change of 21% (23% among films), against a bar of 11% and 64% for predicting no change", "least_change_taken_as_resolved": "26%"}, "refractive index": {"bar": "missed, with an error in a change of 4.1% among films, against a bar of 3.5% and 19% for predicting no change", "least_change_taken_as_resolved": "7%"}, "dielectric constant κ": {"bar": "missed, with an error in a change of 37% (45% among films), against a bar of 15% and 90% for predicting no change", "least_change_taken_as_resolved": "57%"}, "Tauc gap": {"bar": "missed, with an error in a change of 23%, against a bar of 9% and 39% for predicting no change", "least_change_taken_as_resolved": "26%"}, "mean bond length": {"bar": "missed, with an error in a change of 2.7% among films, against a bar of 2% and 22% for predicting no change", "least_change_taken_as_resolved": "4%"}, "mean coordination number": {"bar": "missed, with an error in a change of 13% (15% among films), against a bar of 10% and 69% for predicting no change", "least_change_taken_as_resolved": "17%"}}}, "atoms_in_the_cell": {"Ge": 2, "O": 69, "Si": 5, "Ta": 22}, "density_g_per_cm3": 5.974, "youngs_modulus_gpa": 75.007, "mean_coordination": 5.207, "mean_bond_length_angstrom": 1.896, "formation_energy_ev_per_atom": -2.902, "static_dielectric_constant": 12.837, "refractive_index": 1.897, "tauc_gap_ev": 4.839, "bulk_modulus_gpa": 55.056, "shear_modulus_gpa": 29.462, "electronic_dielectric_constant": 3.468, "hse06_gap_between_levels_at_gamma_ev": 4.587, "failures": [], "structure_from_the_learned_potential": {"cubic_cell_side_angstrom": 11.421, "positions_angstrom": {"Ge": [[8.814, 10.625, 5.79], [9.24, 3.941, 1.86]], "O": [[4.66, 0.951, 5.92], [5.114, 8.716, 7.661], [1.33, 2.045, 10.111], [5.918, 6.02, 0.34], [7.408, 6.628, 7.681], [7.777, 3.833, 0.936], [9.972, 2.981, 9.767], [3.761, 9.874, 5.608], [10.732, 7.339, 0.412], [4.719, 10.372, 3.023], [9.533, 5.31, 6.622], [5.61, 3.246, 10.88], [2.141, 11.132, 4.139], [9.702, 6.342, 9.496], [2.72, 8.545, 3.209], [8.86, 3.285, 3.48], [7.288, 8.916, 9.753], [0.108, 1.164, 5.482], [7.269, 10.289, 6.568], [3.729, 1.692, 3.332], [2.268, 7.886, 5.934], [0.164, 4.396, 7.88], [9.768, 5.5, 2.5], [3.523, 3.396, 5.676], [9.585, 8.446, 2.522], [5.717, 9.092, 0.821], [1.667, 8.252, 10.588], [1.438, 10.068, 6.638], [3.501, 5.088, 10.701], [6.145, 4.811, 2.909], [8.874, 0.505, 4.657], [8.052, 7.353, 0.601], [2.206, 1.252, 7.271], [6.356, 7.723, 5.454], [9.273, 9.508, 0.085], [2.952, 11.36, 11.257], [10.527, 6.983, 4.629], [10.779, 8.951, 9.411], [4.812, 7.691, 10.036], [10.923, 3.877, 4.776], [8.835, 8.608, 7.764], [10.116, 10.777, 6.947], [1.311, 5.885, 9.828], [4.095, 5.762, 4.567], [9.352, 0.116, 9.632], [6.102, 4.864, 5.898], [5.468, 7.472, 3.045], [10.963, 1.784, 7.947], [1.737, 2.342, 1.638], [11.102, 0.946, 0.443], [4.2, 3.576, 1.612], [3.118, 10.302, 8.626], [8.976, 9.067, 4.977], [3.497, 7.517, 0.862], [7.938, 5.874, 4.484], [10.984, 1.555, 2.98], [1.851, 5.32, 5.876], [5.389, 3.182, 7.825], [2.39, 4.041, 3.484], [5.468, 5.33, 9.028], [0.06, 9.306, 4.151], [10.712, 3.374, 1.135], [8.095, 3.924, 8.365], [2.851, 7.238, 8.334], [3.86, 1.885, 9.147], [0.643, 11.308, 9.087], [0.106, 7.056, 7.792], [2.911, 4.225, 8.186], [9.233, 2.6, 6.306]], "Si": [[9.413, 8.125, 0.97], [3.011, 2.906, 2.478], [2.946, 4.684, 4.854], [0.142, 2.031, 1.564], [10.124, 8.45, 4.031]], "Ta": [[10.987, 1.413, 10.005], [3.825, 2.19, 7.035], [3.13, 6.973, 10.47], [6.826, 8.467, 7.032], [0.093, 7.326, 10.125], [3.228, 8.977, 7.334], [10.065, 2.054, 4.58], [9.11, 9.738, 9.636], [6.406, 7.856, 11.099], [0.423, 0.221, 7.06], [5.923, 4.337, 1.07], [1.854, 9.253, 4.726], [6.629, 4.782, 7.67], [3.935, 0.074, 4.305], [4.39, 3.815, 9.597], [2.519, 0.499, 9.675], [9.926, 3.434, 7.844], [6.014, 6.028, 4.344], [9.633, 6.831, 7.753], [9.717, 5.278, 4.405], [4.351, 8.6, 2.204], [1.628, 5.551, 7.737]]}}, "structure_relaxed_by_dft": {"cubic_cell_side_angstrom": 11.429, "positions_angstrom": {"Ge": [[8.812, 10.631, 5.813], [9.243, 3.941, 1.871]], "O": [[4.689, 0.976, 5.937], [5.093, 8.704, 7.668], [1.349, 2.043, 10.11], [5.902, 6.014, 0.346], [7.442, 6.62, 7.693], [7.769, 3.828, 0.961], [10.0, 2.98, 9.787], [3.784, 9.894, 5.619], [10.727, 7.355, 0.372], [4.758, 10.404, 3.025], [9.542, 5.287, 6.615], [5.603, 3.232, 10.903], [2.159, 11.154, 4.166], [9.696, 6.359, 9.482], [2.752, 8.577, 3.201], [8.855, 3.284, 3.495], [7.281, 8.873, 9.668], [0.091, 1.155, 5.49], [7.281, 10.296, 6.628], [3.718, 1.706, 3.364], [2.275, 7.899, 5.921], [0.171, 4.408, 7.885], [9.782, 5.503, 2.493], [3.54, 3.419, 5.68], [9.585, 8.439, 2.5], [5.736, 9.083, 0.774], [1.665, 8.27, 10.563], [1.443, 10.071, 6.629], [3.506, 5.087, 10.716], [6.113, 4.842, 2.923], [8.844, 0.514, 4.687], [8.045, 7.329, 0.586], [2.209, 1.257, 7.256], [6.377, 7.734, 5.5], [9.233, 9.497, 0.052], [2.951, 11.362, 11.284], [10.501, 7.002, 4.632], [10.781, 8.981, 9.414], [4.799, 7.684, 10.027], [10.93, 3.864, 4.783], [8.871, 8.607, 7.741], [10.131, 10.775, 6.961], [1.319, 5.88, 9.842], [4.092, 5.801, 4.58], [9.376, 0.121, 9.636], [6.09, 4.909, 5.925], [5.496, 7.519, 3.057], [10.979, 1.778, 7.963], [1.723, 2.339, 1.669], [11.141, 0.916, 0.443], [4.179, 3.57, 1.615], [3.123, 10.31, 8.636], [8.97, 9.099, 4.952], [3.496, 7.54, 0.863], [7.938, 5.865, 4.472], [10.962, 1.528, 2.986], [1.852, 5.339, 5.888], [5.412, 3.183, 7.843], [2.383, 4.066, 3.496], [5.484, 5.335, 9.05], [0.055, 9.314, 4.135], [10.703, 3.342, 1.14], [8.117, 3.92, 8.381], [2.847, 7.223, 8.33], [3.873, 1.881, 9.142], [0.661, 11.312, 9.094], [0.121, 7.068, 7.835], [2.935, 4.213, 8.18], [9.238, 2.597, 6.323]], "Si": [[9.402, 8.117, 0.944], [2.997, 2.913, 2.502], [2.951, 4.707, 4.865], [0.135, 2.005, 1.577], [10.117, 8.468, 4.013]], "Ta": [[11.002, 1.399, 10.014], [3.829, 2.211, 7.05], [3.124, 6.977, 10.495], [6.833, 8.471, 7.1], [0.094, 7.338, 10.092], [3.217, 8.986, 7.323], [10.059, 2.05, 4.592], [9.103, 9.748, 9.606], [6.412, 7.823, 11.066], [0.434, 0.223, 7.071], [5.913, 4.333, 1.099], [1.856, 9.275, 4.707], [6.643, 4.776, 7.684], [3.965, 0.085, 4.328], [4.404, 3.815, 9.617], [2.535, 0.492, 9.69], [9.947, 3.438, 7.858], [6.011, 6.076, 4.365], [9.642, 6.829, 7.728], [9.722, 5.276, 4.41], [4.388, 8.65, 2.19], [1.653, 5.558, 7.757]]}}, "run_times": ["melt and quench on the learned potential PET-MAD-S 1.6, 6 runs (98 to 101 atoms): 3,898 to 4,837 s each on 4 vCPUs (Intel Xeon).", "r²SCAN+rVV10 relaxation in VASP, 6 runs (98 to 101 atoms): 485 to 3,050 s each on 16 vCPUs (AMD EPYC, Intel Xeon).", "r²SCAN response to a field in VASP, 4 runs (98 to 101 atoms): 1,373 to 2,951 s each on 16 vCPUs (AMD EPYC, Intel Xeon).", "r²SCAN+rVV10 force constants in VASP, 4 runs (98 to 101 atoms): 899 to 1,540 s each on 16 vCPUs (AMD EPYC, Intel Xeon).", "r²SCAN+rVV10 elastic constants in VASP, 6 runs (98 to 101 atoms): 1,493 to 2,373 s each on 16 vCPUs (AMD EPYC, Intel Xeon).", "HSE06 levels in VASP, 4 runs (98 to 101 atoms): 208 to 309 s each on 16 vCPUs (AMD EPYC, Intel Xeon).", "r²SCAN optical spectrum in VASP, 4 runs (98 to 101 atoms): 509 to 730 s each on 16 vCPUs (AMD EPYC, Intel Xeon)."]}